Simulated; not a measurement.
{"formula": "Hg3Te2S", "space_group": "Cmc2_1", "property": "Seebeck coefficient against doping and temperature", "of": {"carriers": "holes"}, "method": {"name": "Boltzmann equation at a constant relaxation time, on r²SCAN's bands with spin–orbit coupling and without rVV10", "program": "The DFT code and BoltzTraP2 26.3.1", "known_error": "In our tests on six undoped semimetals at 300 K, it had the wrong sign in four, and missed the measured coefficients by 9 to 177 μV/K. In later tests with the DFT code on ScAs and WSi₂, whose bands overlap by over 1 eV, it had the right signs, and missed their small coefficients by up to 7 μV/K. In our tests on 18 doped crystals with gaps under 1 eV in r²SCAN, it missed 76 measured coefficients by 24 μV/K in the median, and nine in ten by under 100."}, "notes": ["BoltzTraP2 interpolated the bands from 124 k-points that symmetry leaves distinct, and misses further points near the edges by about 2 meV.", "The undoped values hang on the gap, and the coefficient above all on the assumption that electrons and holes have the same relaxation time.", "Each mass is that of one parabolic band with as many holes and the same conductivity or Seebeck coefficient. Those are of the holes alone, and count the undoped crystal's own among them.", "The values without an axis are for grains of all orientations side by side.", "While one sign of carrier conducts, the coefficient depends on how the relaxation time changes with energy, and not on its length. The second set of values has scattering in proportion to the density of states, which in doped crystals missed measurements by more, nearly always falling short, and sometimes had the wrong sign.", "The highest power factor is sought among the dopings of 10¹⁷ to 10²¹ per cm³ that give the coefficient the carriers' own sign, and leave the Fermi level within 0.5 eV of the gap.", "Doping only moves the Fermi level in the static crystal's bands, which is crude at 10²¹ per cm³. Phonon drag and polarons are left out, and whether the crystal can be so doped or so heated isn't calculated."], "caution": "Some of these results are doubtful; see the notes after them.", "structure": {"cell": {"a": 13.4, "b": 7.676, "c": 7.326}, "sites": [["Hg", "4a", 0, 0.1489, 0], ["Hg", "8b", 0.1555, 0.3214, 0.455], ["Te", "8b", 0.1626, 0.328, 0.8419], ["S", "4a", 0, 0.1563, 0.3481]], "relaxed_in": "r²SCAN+rVV10", "starting_structure": "a calculated one from the Alexandria database"}, "values": {"net_doping_per_cm3": [1e+18, 1e+19, 1e+20, 1e+21], "seebeck_coefficient_microvolt_per_K": {"300 K": [-66, 104, 116, 35], "600 K": [-71, -17, 164, 67], "900 K": [-70, -45, 150, 96]}, "seebeck_coefficient_with_scattering_by_density_of_states_microvolt_per_K": {"300 K": [-109, -162, 16, 3], "600 K": [-80, -105, -137, 12], "900 K": [-68, -81, -140, 6]}, "seebeck_coefficient_by_axis_microvolt_per_K": {"a": {"300 K": [-71, 94, 115, 30], "600 K": [-74, -24, 160, 59], "900 K": [-73, -51, 139, 86]}, "b": {"300 K": [-56, 104, 108, 34], "600 K": [-63, -9, 158, 64], "900 K": [-62, -37, 147, 89]}, "c": {"300 K": [-74, 115, 124, 39], "600 K": [-77, -19, 173, 77], "900 K": [-74, -47, 161, 109]}}, "conductivity_over_relaxation_time_1e18_per_ohm_m_s": {"300 K": [0.58, 0.54, 3.0, 25], "600 K": [1.7, 1.4, 3.1, 25], "900 K": [3.1, 2.8, 3.5, 23]}, "conductivity_over_relaxation_time_by_axis_1e18_per_ohm_m_s": {"a": {"300 K": [0.57, 0.51, 2.8, 22], "600 K": [1.7, 1.4, 2.8, 21], "900 K": [3.0, 2.7, 3.2, 20]}, "b": {"300 K": [0.66, 0.64, 3.4, 26], "600 K": [1.8, 1.5, 3.3, 25], "900 K": [3.2, 2.9, 3.7, 24]}, "c": {"300 K": [0.5, 0.47, 2.9, 28], "600 K": [1.7, 1.4, 3.1, 27], "900 K": [3.2, 2.8, 3.6, 27]}}, "undoped_seebeck_coefficient_microvolt_per_K": {"300 K": -82, "600 K": -76, "900 K": -72}, "undoped_seebeck_coefficient_with_scattering_by_density_of_states_microvolt_per_K": {"300 K": -98, "600 K": -77, "900 K": -67}, "undoped_seebeck_coefficient_by_axis_microvolt_per_K": {"a": {"300 K": -85, "600 K": -78, "900 K": -75}, "b": {"300 K": -72, "600 K": -68, "900 K": -64}, "c": {"300 K": -92, "600 K": -82, "900 K": -76}}, "undoped_conductivity_over_relaxation_time_1e18_per_ohm_m_s": {"300 K": 0.64, "600 K": 1.8, "900 K": 3.2}, "undoped_conductivity_over_relaxation_time_by_axis_1e18_per_ohm_m_s": {"a": {"300 K": 0.63, "600 K": 1.7, "900 K": 3.1}, "b": {"300 K": 0.72, "600 K": 1.9, "900 K": 3.2}, "c": {"300 K": 0.57, "600 K": 1.8, "900 K": 3.2}}, "undoped_carriers_of_each_sign_per_cm3": {"300 K": 1.9e+18, "600 K": 6.3e+18, "900 K": 1.3e+19}, "fermi_level_below_the_valence_band_top_eV": {"300 K": [-0.04, 0.0, 0.09, 0.35], "600 K": [-0.1, -0.07, 0.06, 0.34], "900 K": [-0.16, -0.13, 0.01, 0.32]}, "conductivity_mass_in_electron_masses": {"300 K": [0.79, 0.82, 0.94, 1.1], "600 K": [0.93, 0.93, 0.97, 1.1], "900 K": [1.0, 1.0, 1.0, 1.2]}, "seebeck_mass_in_electron_masses": {"300 K": [0.79, 0.82, 0.94, 1.2], "600 K": [0.92, 0.93, 0.96, 1.2], "900 K": [0.99, 0.99, 1.0, 1.1]}, "highest_power_factor_over_relaxation_time_1e10_W_per_m_K2_s": {"300 K": 4.0, "600 K": 11, "900 K": 22}, "doping_at_that_power_factor_per_cm3": {"300 K": 1e+20, "600 K": 4e+20, "900 K": 7e+20}, "seebeck_coefficient_at_that_power_factor_microvolt_per_K": {"300 K": 111, "600 K": 107, "900 K": 110}, "gap_of_these_bands_eV": 0.01}, "ground_state": {"method": "r²SCAN+rVV10", "program": "dft", "energy_above_hull_meV_per_atom": 28, "magnetic_order": "none"}, "notes_on_the_results": {"notes": ["The undoped crystal's own electrons and holes change the coefficient by 10 μV/K or more up to 10¹⁹ per cm³ at 300 K, up to 10²⁰ at 600 K and up to 10²⁰ at 900 K, and the second set's often at heavier doping and lower temperature too. Those values, of which some even have their sign reversed, hang on the gap, and on giving electrons and holes the same relaxation time. r²SCAN usually makes a gap too narrow.", "The bands have next to no gap or overlap, against a gap or overlap of under 0.05 eV without spin–orbit coupling. A narrow gap or an overlap can change much with the method, and these results with it.", "Within 0.3 eV of their top, the valence bands have maxima at a point near k = (0, 0, 0.04) (2 valleys). Here k is in the reciprocal axes of the conventional cell. Valleys with a barrier of under 15 meV between them count as one.", "If the real crystal has a gap, even HSE06 may leave it too narrow or closed, since the structure was relaxed without one, which can move the bonds that set it.", "The remaining notes are on the crystal's structure and ground state.", "The ground state's bands, in r²SCAN+rVV10, touch or overlap only slightly, and that functional can close a real gap."]}, "run_times": {"this_property": ["r²SCAN single point (12 atoms, 36 k-points): 16 s on 4 vCPUs (AMD EPYC).", "r²SCAN single point (12 atoms, 240 k-points): 17 s on 16 vCPUs (AMD EPYC).", "r²SCAN single point with band energies, 2 runs (12 atoms, 120 k-points): 30 s (bands at 122 k-points) and 47 s (bands at 357 k-points) on 16 vCPUs (AMD EPYC).", "r²SCAN single point with band energies, 2 runs (12 atoms, 120 k-points): 30 s (bands at 7 k-points) and 36 s (bands at 11 k-points) on 4 vCPUs (AMD EPYC).", "r²SCAN+SOC single point with band energies, 4 runs (12 atoms, 144 k-points): from 53 s (bands at 31 k-points) to 86 s (bands at 64 k-points) on 16 vCPUs (AMD EPYC), summing to 4.3 min.", "BoltzTraP2, band interpolation and Boltzmann transport (12 atoms, 12 bands, 124 irreducible k-points): 11 s on 4 vCPUs (AMD EPYC).", "BoltzTraP2, band interpolation and search for valleys (12 atoms, 12 bands, 124 irreducible k-points): 7 s on 4 vCPUs (AMD EPYC).", "Together these used 1.7 vCPU-hours."]}}